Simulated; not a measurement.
{"material": "amorphous SiO₂/largely crystalline HfO₂ with an oxide layer of 75% B and 25% Lu", "family": "dipole layers between amorphous silica and largely crystalline hafnia", "design": {"dopant": "Lu", "codopant": "B", "share": 75}, "added_cations_1e14_per_cm2": {"B": 5.44, "Lu": 1.81}, "method": "Learned potentials made this structure. NEP89 quenched the two films, and PET-MAD relaxed them, and then, with every mass set to 25 u, melted the middle of the stack at 5000 K, held it at 3200 K for 4.5 ps, cooled it to 1400 K in 9 ps and then to 100 K, and relaxed it. r²SCAN at 500 eV (PAW, Γ point, dipole correction) then relaxed it for up to 12 steps, towards 0.12 eV/Å. Atoms tagged 0 stayed where the potentials put them, and those tagged 2 moved as one body. The undoped stacks' and crystalline oxides' values were calculated beforehand in the DFT code, with the same PAW files. A threshold shift is the vacuum step of a blank, which is the same stack with a layer of HfO₂, less this stack's.", "check_against_measurements": "This method missed its check: for six elements, differences between mean shifts were 0.32 V off, where 0.25 was allowed and predicting no change gives 0.44. That supports a large change's direction, and not its size. The other quantities are unchecked. No measured shift was compared for B. No measured shift was compared for Lu.", "limits": "There is no silicon channel, gate metal or fixed charge, and the layer was put at the interface by hand. The potentials have no explicit long-range electrostatics. PET-MAD's energies favour large dipoles more than r²SCAN's do, so it probably exaggerates differences between layers. The slab's free faces can set its gap. The melt's height is fixed by an assumed volume for each oxide, which the added thickness mostly repeats.", "note": "This is one small glass. Its step scatters from glass to glass by 0.6 to 1.2 V, depending on the layer, so only the mean of many is a prediction. A state's shares are as the DFT code divides it among the atoms, and another division would give other shares.", "zero_of_the_shifts": "The blank only adds HfO₂ to HfO₂, which should shift nothing, yet its vacuum step lies 0.26 ± 0.05 V from that of the stack with no layer, for an unknown cause. So the zero of these shifts is unsure by about that much, and those from the blank were mostly more negative than the measured ones. This layer's mean shift is negative from the blank and positive from the stack with no layer, so the calculation doesn't show which way it moves a threshold.", "threshold_shift_of_all_cells_V": {"mean": -0.133, "standard_error": 0.079, "cells": 128, "mean_from_the_stack_with_no_layer": 0.132}, "r2SCAN": {"vacuum_step_hafnia_less_silica_eV": -1.356, "slab_gap_eV": 4.358, "highest_filled_state_shares": {"O": 0.95, "Si": 0.0, "Hf": 0.05, "B": 0.0, "Lu": 0.0}, "lowest_empty_state_shares": {"O": 0.4, "Si": 0.0, "Hf": 0.59, "B": 0.0, "Lu": 0.0}, "threshold_shift_V": 0.329, "largest_force_left_eV_per_angstrom": 0.093, "dopants": {"B": {"effective_coordination_number": 2.95, "oxygen_bond_angstrom": 1.366, "share_of_its_oxygens_on_Si": 0.4, "share_of_its_oxygens_on_Hf": 0.4}, "Lu": {"effective_coordination_number": 4.62, "oxygen_bond_angstrom": 2.18, "share_of_its_oxygens_on_Si": 0.3, "share_of_its_oxygens_on_Hf": 0.8}}, "Si_O_Si_bridges": 44, "oxygens_on_one_Si": 9, "O_O_bonds": 0}, "structure_from_the_learned_potentials": {"cell_angstrom": [10.5, 10.5, 29.0], "elements": "O Si O Si O O O O O O Si O Si O O O O Si O Si O O O Si O O Si O O O O Si Si Si O O Si O Si O O O O O O O Si Si Si O Si O Si Si O Si O O O O Si O Si Si O O O O O O Si O O Hf O O O O O O O Hf O O Hf O O Hf Hf Hf Hf O O O O O Hf O O O O O Hf O Hf Hf Hf O Hf O Hf Hf O O O Hf O Hf Hf O O O O Hf O O O O O O Hf O O Hf O O Hf O O Hf Hf O O O O B B O Lu O O Lu O B O O B O O O O O B B", "tags": "10001100010110110101101110011001111100011100111000100111100001000000010011211212221112221112221121211221212112211211211221221222211222112112221111111111111111111111", "positions_angstrom": [[1.612, 3.567, 10.145], [8.499, 0.38, 6.615], [6.005, 5.307, 8.207], [9.253, 5.872, 7.15], [7.99, 0.513, 12.377], [6.939, 3.662, 10.101], [2.183, 1.842, 8.396], [8.112, 10.235, 8.058], [0.698, 2.908, 6.475], [6.234, 8.831, 9.212], [9.8, 2.844, 7.322], [10.388, 7.026, 12.936], [1.072, 2.121, 9.542], [5.594, 0.103, 7.588], [5.969, 6.371, 13.868], [10.056, 1.488, 12.93], [1.512, 9.627, 8.064], [6.259, 8.148, 10.662], [10.091, 1.973, 8.659], [9.134, 6.903, 10.082], [4.331, 3.942, 9.922], [7.318, 10.379, 5.603], [6.638, 0.699, 10.144], [2.939, 4.422, 10.598], [6.137, 9.31, 11.773], [7.854, 5.862, 6.318], [1.434, 7.113, 6.301], [0.397, 9.55, 12.372], [2.929, 8.572, 9.966], [1.994, 0.681, 6.035], [9.397, 4.352, 7.688], [0.671, 8.03, 11.932], [0.81, 0.615, 12.375], [2.148, 4.588, 13.551], [2.26, 7.62, 12.116], [4.935, 7.212, 11.002], [5.011, 2.874, 6.4], [5.503, 6.865, 6.1], [4.252, 7.87, 6.108], [7.69, 7.345, 10.71], [5.605, 0.355, 13.52], [1.135, 1.127, 10.854], [9.069, 6.907, 8.413], [4.816, 9.271, 5.392], [10.427, 7.849, 10.478], [2.758, 5.973, 10.181], [6.773, 3.231, 11.65], [2.5, 8.381, 8.456], [2.096, 2.129, 6.791], [8.59, 2.023, 6.592], [3.32, 7.31, 10.902], [5.71, 4.23, 5.819], [5.738, 3.947, 9.083], [9.968, 5.501, 12.542], [9.476, 5.529, 10.978], [6.421, 0.43, 11.856], [0.657, 4.454, 12.867], [1.685, 7.072, 7.92], [0.053, 6.23, 6.182], [9.991, 10.393, 6.309], [1.025, 9.971, 6.534], [3.119, 4.482, 12.229], [6.66, 10.376, 8.77], [6.28, 5.552, 6.606], [3.852, 8.416, 7.574], [5.303, 1.534, 5.518], [3.381, 3.003, 6.366], [5.571, 2.79, 7.944], [1.128, 8.597, 5.706], [1.852, 0.635, 13.654], [5.718, 0.02, 5.965], [2.946, 6.941, 5.615], [0.28, 4.335, 16.434], [2.307, 3.153, 16.675], [6.434, 9.217, 21.788], [4.756, 0.057, 19.978], [9.831, 9.102, 18.797], [6.432, 3.97, 21.79], [6.152, 9.844, 17.537], [8.184, 3.644, 23.601], [8.184, 8.895, 23.602], [4.682, 5.084, 22.083], [6.86, 5.667, 17.521], [3.004, 10.093, 17.985], [3.004, 0.981, 19.457], [9.933, 9.218, 21.785], [1.19, 1.202, 23.548], [8.182, 10.333, 22.075], [1.358, 6.399, 16.384], [2.745, 6.206, 19.364], [9.697, 7.308, 19.639], [9.936, 1.243, 21.594], [4.684, 1.202, 23.548], [2.93, 3.971, 21.79], [0.992, 8.62, 16.07], [6.738, 9.11, 14.772], [4.684, 10.332, 22.076], [5.138, 7.874, 18.984], [1.181, 3.642, 23.608], [8.266, 2.867, 12.23], [2.531, 5.07, 17.458], [6.433, 6.494, 21.599], [2.932, 7.748, 23.18], [2.644, 7.496, 17.63], [2.932, 2.495, 23.175], [0.315, 10.476, 15.484], [9.933, 2.497, 23.176], [4.963, 7.252, 16.212], [4.477, 8.868, 17.122], [1.178, 8.895, 23.602], [1.183, 5.082, 22.083], [1.273, 9.024, 18.156], [9.445, 2.436, 18.631], [2.935, 1.248, 21.588], [0.559, 2.16, 15.715], [6.689, 6.582, 15.767], [4.679, 3.642, 23.604], [9.827, 0.696, 19.295], [6.444, 9.501, 19.4], [9.936, 3.967, 21.789], [8.176, 1.205, 23.546], [1.195, 5.061, 19.943], [1.189, 6.454, 23.552], [1.182, 10.334, 22.075], [10.368, 6.484, 17.889], [2.938, 6.498, 21.596], [2.931, 9.222, 21.793], [9.932, 6.494, 21.598], [8.185, 6.454, 23.554], [3.721, 1.905, 16.28], [6.411, 6.234, 19.333], [6.431, 1.244, 21.59], [4.684, 8.891, 23.602], [6.434, 7.746, 23.18], [8.976, 9.995, 15.16], [8.414, 5.383, 19.856], [9.933, 7.75, 23.178], [4.587, 5.368, 19.883], [8.07, 0.071, 19.978], [6.431, 2.496, 23.173], [8.185, 5.084, 22.081], [4.683, 6.451, 23.558], [1.253, 0.084, 19.916], [0.352, 0.301, 17.402], [4.503, 9.872, 15.263], [8.753, 1.607, 12.506], [8.321, 4.256, 14.491], [2.243, 2.525, 18.566], [3.78, 1.406, 14.31], [6.195, 4.522, 12.41], [7.694, 7.855, 19.568], [10.015, 4.378, 18.74], [8.314, 7.764, 15.751], [8.049, 8.987, 15.233], [1.319, 7.746, 19.78], [6.961, 4.442, 14.727], [6.334, 5.147, 13.586], [2.674, 3.372, 14.483], [8.817, 5.187, 13.638], [9.01, 3.299, 15.158], [2.036, 5.846, 14.598], [5.759, 2.008, 11.943], [5.656, 9.901, 14.505], [10.256, 3.258, 15.723]]}, "structure_after_r2SCAN": {"cell_angstrom": [10.5, 10.5, 29.0], "elements": "O Si O Si O O O O O O Si O Si O O O O Si O Si O O O Si O O Si O O O O Si Si Si O O Si O Si O O O O O O O Si Si Si O Si O Si Si O Si O O O O Si O Si Si O O O O O O Si O O Hf O O O O O O O Hf O O Hf O O Hf Hf Hf Hf O O O O O Hf O O O O O Hf O Hf Hf Hf O Hf O Hf Hf O O O Hf O Hf Hf O O O O Hf O O O O O O Hf O O Hf O O Hf O O Hf Hf O O O O B B O Lu O O Lu O B O O B O O O O O B B", "tags": "10001100010110110101101110011001111100011100111000100111100001000000010011211212221112221112221121211221212112211211211221221222211222112112221111111111111111111111", "positions_angstrom": [[1.611, 3.618, 10.076], [8.499, 0.38, 6.615], [6.005, 5.307, 8.207], [9.253, 5.872, 7.15], [7.943, 0.533, 12.359], [7.015, 3.642, 9.998], [2.183, 1.842, 8.396], [8.112, 10.235, 8.058], [0.698, 2.908, 6.475], [6.25, 8.831, 9.195], [9.8, 2.844, 7.322], [10.37, 7.048, 12.893], [1.062, 2.161, 9.514], [5.594, 0.103, 7.588], [5.832, 6.419, 13.671], [10.028, 1.396, 12.979], [1.512, 9.627, 8.064], [6.266, 8.17, 10.653], [10.091, 1.973, 8.659], [9.131, 6.925, 10.067], [4.348, 3.937, 9.925], [7.318, 10.379, 5.603], [6.598, 0.733, 10.114], [2.941, 4.464, 10.522], [6.113, 9.354, 11.73], [7.854, 5.862, 6.318], [1.434, 7.113, 6.301], [0.471, 9.555, 12.319], [2.941, 8.599, 9.962], [1.994, 0.681, 6.035], [9.397, 4.352, 7.688], [0.69, 8.022, 11.889], [0.821, 0.632, 12.331], [2.11, 4.665, 13.45], [2.262, 7.571, 12.07], [4.951, 7.225, 10.976], [5.011, 2.874, 6.4], [5.503, 6.865, 6.1], [4.252, 7.87, 6.108], [7.711, 7.394, 10.72], [5.497, 0.429, 13.386], [1.107, 1.194, 10.84], [9.069, 6.907, 8.413], [4.816, 9.271, 5.392], [10.443, 7.854, 10.441], [2.806, 6.007, 10.072], [6.866, 3.27, 11.558], [2.5, 8.381, 8.456], [2.096, 2.129, 6.791], [8.59, 2.023, 6.592], [3.344, 7.316, 10.865], [5.71, 4.23, 5.819], [5.738, 3.947, 9.083], [9.926, 5.528, 12.504], [9.452, 5.54, 10.94], [6.381, 0.484, 11.809], [0.609, 4.466, 12.808], [1.685, 7.072, 7.92], [0.053, 6.23, 6.182], [9.991, 10.393, 6.309], [1.025, 9.971, 6.534], [3.088, 4.56, 12.146], [6.66, 10.376, 8.77], [6.28, 5.552, 6.606], [3.852, 8.416, 7.574], [5.303, 1.534, 5.518], [3.381, 3.003, 6.366], [5.571, 2.79, 7.944], [1.128, 8.597, 5.706], [1.846, 0.721, 13.601], [5.718, 0.02, 5.965], [2.946, 6.941, 5.615], [0.161, 4.497, 16.242], [2.194, 3.339, 16.541], [6.358, 9.424, 21.522], [4.671, 0.256, 19.714], [9.738, 9.298, 18.564], [6.355, 4.177, 21.523], [6.067, 9.988, 17.298], [8.108, 3.851, 23.334], [8.107, 9.102, 23.335], [4.605, 5.291, 21.817], [6.753, 5.815, 17.288], [2.907, 10.266, 17.754], [2.92, 1.194, 19.177], [9.856, 9.425, 21.519], [1.114, 1.409, 23.282], [8.106, 10.54, 21.809], [1.263, 6.595, 16.167], [2.669, 6.408, 19.13], [9.607, 7.506, 19.383], [9.859, 1.45, 21.328], [4.608, 1.409, 23.281], [2.854, 4.178, 21.524], [0.89, 8.794, 15.823], [6.6, 9.175, 14.64], [4.608, 10.539, 21.81], [5.039, 8.055, 18.788], [1.105, 3.849, 23.342], [8.346, 2.871, 12.163], [2.431, 5.258, 17.259], [6.357, 6.701, 21.332], [2.856, 7.955, 22.913], [2.55, 7.683, 17.398], [2.856, 2.702, 22.909], [0.168, 10.638, 15.262], [9.857, 2.704, 22.91], [4.84, 7.391, 16.017], [4.372, 8.992, 16.976], [1.102, 9.102, 23.336], [1.106, 5.289, 21.816], [1.176, 9.216, 17.924], [9.349, 2.622, 18.343], [2.859, 1.455, 21.322], [0.495, 2.321, 15.534], [6.554, 6.732, 15.548], [4.602, 3.849, 23.337], [9.753, 0.903, 19.043], [6.375, 9.702, 19.161], [9.86, 4.174, 21.523], [8.1, 1.412, 23.279], [1.122, 5.27, 19.706], [1.113, 6.661, 23.286], [1.105, 10.541, 21.808], [10.289, 6.668, 17.649], [2.861, 6.705, 21.329], [2.855, 9.429, 21.527], [9.856, 6.701, 21.332], [8.108, 6.661, 23.287], [3.633, 2.062, 16.293], [6.337, 6.41, 19.098], [6.355, 1.451, 21.323], [4.608, 9.098, 23.335], [6.358, 7.953, 22.914], [8.811, 10.137, 15.044], [8.326, 5.571, 19.608], [9.857, 7.957, 22.911], [4.511, 5.552, 19.634], [7.991, 0.284, 19.709], [6.355, 2.704, 22.907], [8.108, 5.291, 21.814], [4.607, 6.658, 23.291], [1.185, 0.276, 19.656], [0.254, 0.478, 17.163], [4.378, 9.987, 15.118], [8.741, 1.592, 12.491], [8.208, 4.316, 14.412], [1.976, 2.733, 18.418], [3.741, 1.52, 14.306], [6.306, 4.62, 12.217], [7.605, 8.042, 19.304], [9.949, 4.553, 18.527], [8.227, 7.86, 15.559], [7.93, 9.096, 15.091], [1.227, 7.942, 19.541], [6.843, 4.507, 14.571], [6.28, 5.215, 13.414], [2.658, 3.469, 14.386], [8.77, 5.252, 13.601], [8.874, 3.357, 15.09], [2.005, 5.948, 14.44], [5.816, 2.105, 11.892], [5.531, 9.976, 14.372], [10.154, 3.382, 15.586]]}, "run_times": ["melt and quench of 2 cells with the learned potential PET-MAD, 64 runs (164 atoms): 1,990 to 3,538 s each on 4 vCPUs (AMD EPYC, Intel Xeon).", "r²SCAN relaxation, 128 runs (164 atoms): 103 to 1,039 s each on 16 vCPUs (AMD EPYC, Intel Xeon).", "HSE06 single point, 4 runs (164 atoms): 439 to 869 s each on 16 vCPUs (AMD EPYC, Intel Xeon)."]}